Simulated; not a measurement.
{"formula": "SiC", "space_group": "F-43m", "property": "point defect", "of": {"defect": "V on Si's site"}, "method": {"name": "HSE06 supercell at one k-point, with the atoms relaxed from where r²SCAN left them after a search in PBEsol, and corrected for its size, with r²SCAN's changes of energy in a larger supercell of 144 atoms", "program": "VASP 6.6.1, with our DFT code for the band gap and the permittivities, and pydefect 0.10.1 for the correction", "known_error": "Twelve levels of V to Ni in five semiconductors, none an oxide or halide, lay 0.2 eV too near the valence band on average and up to 0.75; those tests had no larger supercell and no relaxation in the hybrid. This method failed a later check on 3d metals on a host atom's site, though it would have passed without the cases in Ge. It missed 10 of 29 measured levels, and we allowed at most a fifth. With each missed one put at a band edge, it was off by 22% of the gap on average, and a guess of mid-gap by 22%. That leaves out 16 more, which it hadn't settled or hadn't been run for. Of the 14 in hosts other than Ge it missed 1, and was off by 9%, against that guess's 22%."}, "notes": ["Where V has a partly filled d or f shell, its levels are less sure, since its starting structures and spins come from semilocal functionals, and a hybrid too can misplace such a shell.", "Only the nearest neighbours are listed, so longer bonds may be left out.", "The remaining notes are on the crystal's structure and ground state.", "The gap in r²SCAN is typically 20 to 30% too narrow, by our tests."], "caution": "Some of these results are doubtful; see the notes after them.", "structure": {"cell": {"a": 4.356}, "sites": [["Si", "4a", 0, 0, 0], ["C", "4c", 0.25, 0.25, 0.25]], "relaxed_in": "r²SCAN", "starting_structure": "a measured one from the Crystallography Open Database"}, "values": {"host_band_gap_eV": 2.23, "stable_charges": [1, 0, -1], "further_charges_may_be_stable": true, "transition_levels": [{"charges": "+1/0", "above_valence_band_eV": 1.16, "below_conduction_band_eV": 1.07}, {"charges": "0/-1", "above_valence_band_eV": 2.12, "below_conduction_band_eV": 0.11}], "capture_of_a_carrier": {"charge_before": 0, "captures": "hole", "zero_phonon_line_eV": 1.16, "relaxation_energy_eV": 0.34, "mean_phonon_energy_meV": 92, "huang_rhys_factor": 3.7, "classical_barrier_to_nonradiative_capture_eV": 0.5, "emission_peak_if_radiative_eV": 0.82, "emission_width_at_300_K_eV": 0.43}}, "measured": ["Measured on SiC (3C, F-43m): defect level above the valence band 1.7 eV (for V, donor, optical photoionization threshold, p-type, photo-EPR).", "Measured on SiC (6H, P63mc): defect level above the valence band 2.4 eV (for V, acceptor).", "Measured on SiC (3C, F-43m): defect level above the valence band 1.7 eV (for V, donor, Si site, optical photoionization threshold, p-type, photo-EPR threshold).", "Measured on SiC (3C, F-43m): defect level below the conduction band 0.66 eV (for V, 300 K, donor).", "Measured on SiC (4H, P63mc): defect level below the conduction band 0.9 eV (for V, acceptor, V4+/V3+, V1/V2 level, DLTS).", "Measured on SiC (4H, P63mc): defect level below the conduction band 0.97 eV (for V, acceptor, V4+/V3+, approximate, radiotracer DLTS).", "Measured on SiC (6H, P63mc): defect level below the conduction band 0.66 eV (single crystal, for V, acceptor, substitutional on Si site, temperature-dependent resistivity)."], "ground_state": {"method": "r²SCAN", "program": "our DFT code", "energy_above_hull_meV_per_atom": 0, "magnetic_order": "none"}, "notes_on_the_results": {"notes": ["Charges from +1 to −3 were calculated, in a supercell of 72 atoms whose images lie 9.7 Å apart. There, at one mean-value k-point, away from Γ, VASP relaxed 23 defect structures with PBEsol, and then, with r²SCAN, the best at each charge that the defect held. A relaxation stops, often at its first step in the second functional, once it is predicted to gain under 4 meV more in the first or 8 meV in the second, and that gain is counted. One that runs out of steps may have up to 50 meV left. The size correction (after Kumagai and Oba) uses a static permittivity of 9.8.", "VASP then relaxed the perfect cell and seven of the defect's structures in HSE06, on the same lattice. The perfect cell's atoms hardly moved. The valence-band top is the perfect cell's highest level, moved by r²SCAN's step from its k-point to the true top, and the gap of 2.2 eV is HSE06's by our DFT code.", "With r²SCAN, VASP also relaxed the states that are stable or nearly so in a larger supercell, of 144 atoms whose images lie 12.7 Å apart, and corrected them likewise. That changed their energies by −0.05 eV at +1, +0.03 eV at 0 and +0.01 eV at −1. HSE06 wasn't run in that cell, and its energies at those charges are given the same changes.", "As the Fermi level rises through the gap, the defect's charge goes from +1 to 0, then −1. (+1/0) lies 1.16 eV above the valence-band top and 1.07 eV below the conduction-band bottom. (0/−1) lies 2.12 eV above the valence-band top and 0.11 eV below the conduction-band bottom.", "Counting from the valence-band top, the study from r²SCAN's energies, in the same gap, has (+1/0) at 1.40 eV. That study's energy at a charge of 0 isn't plain r²SCAN's, whose self-interaction tends to spread a carrier. The trapped electron's energy is taken from its orbital, as calculated in the same structure without that carrier.", "At a charge of +1, it has 4 C at 1.92 Å, where Si had 4 C at 1.89 Å. At a charge of 0, with one unpaired electron and 87% of the atoms' spin on one V, it has 4 C at 1.97 Å, where Si had 4 C at 1.89 Å. At a charge of −1, with two unpaired electrons and 91% of the atoms' spin on one V, it has 4 C at 2.02 Å, where Si had 4 C at 1.89 Å.", "In HSE06 some of the charge is in a band at a charge of −3, so that state is left out.", "The defect's own relaxation in HSE06 gained 0.00 eV at +1, 0.07 eV at 0 and 0.00 eV at −1. With self-interaction taken out, the study in r²SCAN traps an electron 0.83 eV from the conduction-band bottom, at a charge of 0. Methods can differ by half an eV or more on such a carrier, even on one structure.", "At a charge of 0 the defect can capture a hole from the valence-band top, which frees 1.16 eV. The atoms then move, by 0.5 amu^½ Å in mass-weighted distance, and give 0.34 eV to phonons, so the emission peaks at 0.82 eV. Of that relaxation, 0.11 eV is the correction for the cell's size, mostly for the ions' polarisation beyond it. The motion and its forces are only those within the cell. By the forces that set off that motion, the phonons' mean energy is 92 meV, and so the Huang–Rhys factor is 3.7. That makes the band 0.41 eV wide at half its height in the cold, and 0.43 eV at 300 K. The two states' parabolas cross 0.50 eV up, which is the classical barrier to capture without light. Any error in HSE06's gap passes into these energies. Stiff modes rule the phonons' mean energy, so the Huang–Rhys factor is a lower bound. This isn't the light of a transition within V's own d or f shells, which wasn't calculated. In our one test, HSE06 put the emission of C in GaN 0.6 eV too low.", "These further numbers aren't settled. States at a charge of −2 and −3 aren't counted, since a carrier is held only weakly or loosely, and a distortion that wasn't calculated might trap it. If they are counted, then by HSE06's own states, at +1, 0, −1, −2 and −3, the uncounted state at a charge of −3 misses being stable by 2.54 eV, and the uncounted state at a charge of −2 misses being stable by 1.03 eV. The energy of so spread an electron depends on the cell. At its one k-point, the perfect crystal's lowest empty level lies 0.76 eV above the conduction-band bottom, and the electron gains up to 0.18 eV by exchange with itself.", "No starting structure put a second electron into the first one's distortion, so a state with two may lie lower than any here, which would deepen its level or add one.", "The level (0/−1) lies so near the conduction-band bottom that the charge −1 may not be stable.", "The functionals r²SCAN, HSE06 and DD-RSH-CAM agree that this defect can turn positive (a donor level), but not on whether it can also turn negative (an acceptor level): in r²SCAN it is stable at a charge of +1 and 0; in HSE06 and DD-RSH-CAM at +1, 0 and −1. A level counts here however deep it is, and needn't dope the crystal. Further charges may be stable in each. Of the levels that can be compared, (+1/0) differs most: r²SCAN, HSE06 and DD-RSH-CAM put it 63%, 52% and 33% of the way up their gaps, and differ by 30% of the gap. These results aren't independent: each hybrid starts from r²SCAN's structures and spins and tries no other charge, and r²SCAN takes HSE06's band edges.", "Across a series of dopants on Si's site in this crystal, r²SCAN, HSE06 and DD-RSH-CAM mostly agree on the trend of the levels that all three give as values. Among 16 dopants, 63 pairs of those levels have the same charges and lie at least 5% of the gap apart in some functional, and all three put 58 of these pairs in the same order. That leaves out any level that one of them doesn't settle, on which they may agree less. On whether a dopant can turn positive, negative, both or neither anywhere in the gap, they agree for 14 of the 20 whose stable charges all three give."]}, "run_times": {"this_property": ["Our DFT code, r²SCAN single point (2 atoms, 432 k-points): 3 s on 4 vCPUs (AMD EPYC).", "Our DFT code, HSE06 single point with band energies (2 atoms, 432 k-points, bands at 1 k-point): 4 s on 16 vCPUs (AMD EPYC).", "Our DFT code, r²SCAN single point with band energies (2 atoms, 10×10×10 k-mesh, bands at 4 k-points): 3 s on 4 vCPUs (AMD EPYC).", "Our DFT code, r²SCAN DFPT Γ-point phonons, permittivity and Born charges with their ground state (2 atoms, 432 k-points, further k-points of its own for the field's response): 5 s on 4 vCPUs (AMD EPYC).", "pydefect, finite-size charge corrections, 40 runs: 2 to 3 s each on 4 vCPUs (AMD EPYC), summing to 89 s.", "Its runs, timed or not, include those on the perfect crystal, and the semilocal search for the defect's structures."]}}